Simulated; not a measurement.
{"reaction": "[Fe(H₂O)₆]³⁺ + C₆H₈N₃O₂⁻ ⇌ [Fe(C₆H₉N₃O₂)(OH)(H₂O)₃]²⁺ + 2 H₂O", "what": "Binding of C₆H₈N₃O₂⁻, to give Fe(III) with 1 × L-histidinate, at a net charge of +2", "ligand": {"name": "L-histidinate", "as_a_neutral_molecule": "C₆H₉N₃O₂", "SMILES_without_its_movable_protons,_and_with_its_donors_numbered": "[NH2:1][C@@H](Cc1c[n-:5]c[n:4]1)C([O-:2])=[O:3]"}, "about": "An equilibrium in water at 25 °C and infinite dilution, of the sort that decides what wet etches, cleans and polishes dissolve and keep in solution. A complex here has one central atom, and is given in its lowest form found, with whatever number of bound waters that has. Ions and ligands are crossed to fill series, so many of these species would really precipitate, polymerise or react further, or form too slowly to be seen, and none of that is considered.", "series": ["Binding of C₆H₈N₃O₂⁻, to give M(III) with 1 × L-histidinate, at a net charge of +2", "Binding of L, with a charge of −1, to give Fe(III) with 1 × L, at a net charge of +2", "Binding of C₆H₈N₃O₂⁻, to give Fe(III) with n × L-histidinate, at a net charge of +3 − n"], "method": {"solvent": "There are two models of the water, both inside a continuum. The fuller one gives each solute 12 explicit outer waters, beyond any that are bound to its centre. The other has no outer waters. The continuum has no hydrogen bonds, and hydrates small or highly charged ions too weakly, so without outer waters a reaction that neutralises charge is often too favourable by many powers of ten.", "structures": "The learned potential OrbMol-v2, with a cheap continuum and corrections from DFT, searched the number of bound waters, the donors, the protons' places, the shape and the conformation. The lowest forms were then relaxed in B3LYP-D4 by PySCF, in C-PCM water with SMD's radii, with def2-SVP on H to F, def2-TZVP on heavier atoms (less the main groups' f functions), and diffuse functions on N, chalcogens and halogens. They were ranked by their free energy in ωB97M-V, the main method, less 8 kJ/mol for each bound water, which is our estimate of its gain from outer waters. The lowest was given outer waters, as were any close second and any likely form with one or two more bound waters, which may last only among outer ones. The lowest of those was then taken, by that method and the potential's vibrations, or by DFT's own where those were in doubt. It's used in every method. The model with no outer waters uses the form from which that cluster was begun, which needn't be its own lowest. Except under its clusters, a species is described below as it is with no outer waters.", "outer_waters": "The learned potential searched about 250 arrangements of the outer waters on that form, and B3LYP-D4 relaxed the whole of the likeliest cluster in which the solute keeps its protons and ligands. Its vibrations are from one-sided differences of DFT's forces, less the potential's estimate of their anharmonic error. A solute X has the chemical potential of X(H₂O)₁₂, less that of (H₂O)₁₂ at a twelfth of the liquid's concentration. One minimum so stands for the liquid's many arrangements. Bound waters may come off as it relaxes, which leaves more than 12 outer ones, and those further ones are subtracted at water's own chemical potential. The solute's conformation isn't searched again among the waters, so it may keep an inner hydrogen bond that they would really open. A free ligand, or an ion with only water's ligands, usually has the mean of two or three independent searches. Any CCSD(T) value with outer waters is ωB97M-V's, plus what CCSD(T) changes in the reaction without them, in which each proton is for this counted as H₃O⁺ less H₂O. There is none if a species has another form among the waters.", "free_energies": "All methods share the terms for nuclear motion: a rigid rotor with B3LYP-D4's unscaled harmonic vibrations, from differences of its forces, with Grimme's free-rotor entropy for modes under about 100 cm⁻¹. Small imaginary wavenumbers, which waters' nearly free turns often give, count as real. The terms include the spin's multiplicity and the symmetry number, which for a complex and its clusters is that of its donors on the nearest ideal polyhedron, halved if it's chiral and its ligand isn't. A linear complex has the whole molecule's, if that is larger. Other forms, conformers and orbital degeneracy aren't counted. Solutes are at 1 mol/L, and water is the pure liquid.", "stand_ins": "So it searched again, with a closed-shell element standing in for the centre, for the forms of [Fe(C₆H₉N₃O₂)(OH)(H₂O)₃]²⁺. DFT relaxed both results with the real element, and the second was taken if it was clearly lower or a new form.", "energies": "Final energies are single points by PySCF, in the def2-TZVPD basis with density fitting, in SMD's continuum of water at 25 °C, with SMD18's radii for Br and I and at least 2 Å for each metal. Elements past Kr have def2's scalar-relativistic core potentials, and there is no other relativity, no spin–orbit coupling and no counterpoise correction. The second continuum is C-PCM, with 1.2 times the van der Waals radii (1.32 Å for H, and at least 2.4 Å for metals) and no surface tensions. The values in a vacuum are on the same structures. There most ions with two or more negative charges don't bind their last electrons, which only the basis holds in. Open shells are unrestricted. Several fillings of the centre's open shell were tried where its levels lie close.", "water": "With outer waters, a water molecule's chemical potential is the step from (H₂O)₁₂ to (H₂O)₁₃, by the means of about 16 searches of each. Without them, it's that of one molecule in the continuum, at 55.34 mol/L.", "properties": "Charges, spins and Wiberg's bond orders are of ωB97M-V's orbitals in SMD, in intrinsic atomic orbitals that are built on the free atoms' Hartree–Fock orbitals. The frontier levels are that calculation's too, where the lowest empty one is often a diffuse state, and the dipole is about the centre of mass.", "tests": "Of 464 species that were searched again with twice the starts, 13 came out over 14 kJ/mol lower with outer waters, which is 2.5 powers of ten in a constant, and 13 as much higher. The largest fall was 25 kJ/mol. Of 925 searches of outer waters on ions that had several, 1 ended over 25 kJ/mol above their middle one, or the lower of two. Such a stray is left out, but wouldn't be noticed in a complex with a ligand, which nearly always has only one. In 189 reactions with no outer waters, ωB97M-V/def2-QZVPPD was 2.9 kJ/mol from the main method on average (4.2% of their free energies' mean size). In 189 reactions with no outer waters, ωB97M-V by Psi4 was 0.9 kJ/mol from the main method on average (1.3% of their free energies' mean size).", "runs": "The runs below include those on rival forms, whose warnings needn't apply to the forms that are used."}, "results": [{"model": "with 12 outer waters", "equation": "[Fe(H₂O)₆]³⁺ + C₆H₈N₃O₂⁻ ⇌ [Fe(C₆H₉N₃O₂)(OH)(H₂O)₃]²⁺ + 2 H₂O", "known_error": "Against 553 binding constants that were measured, or follow from measured constants, ωB97M-V's values with 12 outer waters were 2.5 powers of ten off on average (50% of their mean size), with a mean error of +1.8. The other methods' average misses were: PBE0-D3(BJ) 3.3, r²SCAN-D4 2.9, CCSD(T) 2.5 (on 131). Between like-charged cases that differ only in the ion or the ligand, the 2741 changes were off by 67% of their measured mean size, and 92% of the 1754 of a power of ten or more had the right sign. Within one oxidation state, the 2708 changes were off by 67% of their measured mean size, and 92% of the 1736 of a power of ten or more had the right sign. The check of ωB97M-V, whose marks were 2 powers of ten, 50% and 85%, was missed. For the 80 with a ligand that we class, like this one, as binding by three or more donors, the mean error was +6.2, with a standard deviation of 4.0. For the 51 with this case's charges, the mean error was +0.3, with a standard deviation of 2.1. For the 19 with this ion, the mean error was +2.4, with a standard deviation of 4.2. For the 4 with this ligand, the mean error was +4.6.", "scatter": "Independent searches of one solute's outer waters scatter by about 6 kJ/mol, which here is a standard deviation of about 1.3 in the value.", "log₁₀ K of binding": {"ωB97M-V": 13.0, "PBE0-D3(BJ)": 13.0, "r²SCAN-D4": 13.4}, "agreement": "The 3 methods agree in sign, and span 0.4, or 3% of ωB97M-V's value. They share the structures and the model of the water, whose errors aren't in that spread."}, {"model": "with no outer waters", "equation": "[Fe(H₂O)₆]³⁺ + C₆H₈N₃O₂⁻ ⇌ [Fe(C₆H₉N₃O₂)(OH)(H₂O)₃]²⁺ + 2 H₂O", "known_error": "Against 553 binding constants that were measured, or follow from measured constants, ωB97M-V's values with no outer waters were 9.3 powers of ten off on average (185% of their mean size), with a mean error of +9.3. The other methods' average misses were: PBE0-D3(BJ) 10.0, r²SCAN-D4 10.1, LC-ωPBE-D3(BJ) 10.4, CCSD(T) 9.1 (on 188). Between like-charged cases that differ only in the ion or the ligand, the 2741 changes were off by 121% of their measured mean size, and 93% of the 1754 of a power of ten or more had the right sign. Within one oxidation state, the 2708 changes were off by 120% of their measured mean size, and 93% of the 1736 of a power of ten or more had the right sign. The check of ωB97M-V, whose marks were 2 powers of ten, 50% and 85%, was missed. For the 80 with a ligand that we class, like this one, as binding by three or more donors, the mean error was +16.8, with a standard deviation of 9.9. For the 51 with this case's charges, the mean error was +10.5, with a standard deviation of 5.4. For the 19 with this ion, the mean error was +18.2, with a standard deviation of 9.7. For the 4 with this ligand, the mean error was +11.7.", "log₁₀ K of binding": {"ωB97M-V": 30.8, "PBE0-D3(BJ)": 31.9, "r²SCAN-D4": 33.0, "LC-ωPBE-D3(BJ)": 33.4}, "agreement": "The 4 methods agree in sign, and span 2.6, or 8% of ωB97M-V's value. They share the structures and the model of the water, whose errors aren't in that spread.", "in_another_continuum": {"ωB97M-V in C-PCM": 43.2}}], "free_energy's_parts_kJ_per_mol": {"ωB97M-V energy in a vacuum": -1541.5, "ωB97M-V SMD solvation": 1368.5, "B3LYP-D4 nuclear motion, with spin and symmetry": -2.8, "total with no outer waters": -175.8, "ωB97M-V change to the model with outer waters": 101.4, "total with 12 outer waters": -74.4}, "species": [{"species": "[Fe(H₂O)₆]³⁺", "spin": "sextet", "spins_tried": ["sextet"], "ωB97M-V_⟨S²⟩": 8.754, "coordination_number": 6, "shape": "octahedral", "bonds_to_the_centre": [{"donor": "H₂O", "B3LYP-D4_lengths_Å": [2.031, 2.032, 2.033, 2.034, 2.035, 2.036], "ωB97M-V_bond_orders": [0.27, 0.26, 0.27, 0.27, 0.27, 0.27]}], "ωB97M-V_charges_e": {"Fe": 2.03, "H₂O, on average": 0.16}, "ωB97M-V_spin_on_the_centre": 4.42, "most_positive_proton": {"on": "O", "ωB97M-V_charge_e": 0.46, "B3LYP-D4_bond_length_Å": 0.974}, "ωB97M-V_levels_eV": {"highest filled": -12.939, "lowest empty": -2.692}, "ωB97M-V_dipole_D": 3.85, "ωB97M-V_SMD_solvation_energy_kJ_per_mol": -1959.8, "B3LYP-D4_zero_point_energy_kJ_per_mol": 389.2, "symmetry_number": 24, "searched": {"relaxations by the learned potential": 264, "constitutions ranked by DFT": 7, "forms that DFT began to relax": 4}, "its_clusters_with_outer_waters": [{"hydrogen_bonds_given_to_the_outer_waters": 12, "hydrogen_bonds_taken_from_them": 2, "ωB97M-V_charge_on_them_e": 1.03, "B3LYP-D4_bonds_to_the_centre_Å": {"H₂O": [2.023, 2.024, 2.038, 2.044, 2.055, 2.057]}, "ωB97M-V_chemical_potential_less_that_with_no_outer_waters_kJ_per_mol": -102.1}, {"hydrogen_bonds_given_to_the_outer_waters": 12, "hydrogen_bonds_taken_from_them": 1, "ωB97M-V_charge_on_them_e": 1.04, "B3LYP-D4_bonds_to_the_centre_Å": {"H₂O": [2.01, 2.022, 2.025, 2.03, 2.066, 2.083]}, "ωB97M-V_chemical_potential_less_that_with_no_outer_waters_kJ_per_mol": -101.3}, {"hydrogen_bonds_given_to_the_outer_waters": 12, "hydrogen_bonds_taken_from_them": 1, "ωB97M-V_charge_on_them_e": 1.06, "B3LYP-D4_bonds_to_the_centre_Å": {"H₂O": [2.021, 2.022, 2.025, 2.046, 2.066, 2.074]}, "ωB97M-V_chemical_potential_less_that_with_no_outer_waters_kJ_per_mol": -102.6}]}, {"species": "C₆H₈N₃O₂⁻", "spin": "singlet", "the_ligands'_movable_protons_are_on": {"ring N (like atom 4)": 1}, "most_positive_proton": {"on": "N", "ωB97M-V_charge_e": 0.343, "B3LYP-D4_bond_length_Å": 1.027}, "ωB97M-V_most_negative_donor's_charge_e": -0.76, "ωB97M-V_levels_eV": {"highest filled": -8.426, "lowest empty": 1.103}, "ωB97M-V_dipole_D": 8.77, "ωB97M-V_SMD_solvation_energy_kJ_per_mol": -278.2, "B3LYP-D4_zero_point_energy_kJ_per_mol": 387.1, "symmetry_number": 1, "searched": {"relaxations by the learned potential": 440, "constitutions ranked by DFT": 8, "forms that DFT began to relax": 18}, "other_forms": [{"form": "C₆H₈N₃O₂⁻", "spin": "singlet", "the_ligands'_movable_protons_are_on": {"ring N (like atom 5)": 1}, "free_energy_above_it_with_no_outer_waters_kJ_per_mol": {"ωB97M-V": -2.7, "PBE0-D3(BJ)": -1.7, "r²SCAN-D4": -2.8, "LC-ωPBE-D3(BJ)": -2.7}}], "forms_compared_with_outer_waters": {"about": "Each is from its own search, and as DFT left it. Their free energies are by ωB97M-V and the learned potential's vibrations, and are unsure by about 10 kJ/mol. ", "forms": [{"form": "C₆H₈N₃O₂⁻", "spin": "singlet", "the_ligands'_movable_protons_are_on": {"ring N (like atom 4)": 1}, "free_energy_kJ_per_mol": 0}, {"form": "C₆H₈N₃O₂⁻", "spin": "singlet", "the_ligands'_movable_protons_are_on": {"ring N (like atom 5)": 1}, "free_energy_kJ_per_mol": 1}]}, "its_clusters_with_outer_waters": [{"hydrogen_bonds_given_to_the_outer_waters": 1, "hydrogen_bonds_taken_from_them": 7, "ωB97M-V_charge_on_them_e": -0.47, "ωB97M-V_chemical_potential_less_that_with_no_outer_waters_kJ_per_mol": -13.9}, {"hydrogen_bonds_given_to_the_outer_waters": 1, "hydrogen_bonds_taken_from_them": 8, "ωB97M-V_charge_on_them_e": -0.51, "ωB97M-V_chemical_potential_less_that_with_no_outer_waters_kJ_per_mol": -20.8}, {"hydrogen_bonds_given_to_the_outer_waters": 1, "hydrogen_bonds_taken_from_them": 7, "ωB97M-V_charge_on_them_e": -0.48, "ωB97M-V_chemical_potential_less_that_with_no_outer_waters_kJ_per_mol": -19.3}]}, {"species": "[Fe(C₆H₉N₃O₂)(OH)(H₂O)₃]²⁺", "spin": "sextet", "spins_tried": ["sextet"], "ωB97M-V_⟨S²⟩": 8.757, "coordination_number": 6, "shape": "octahedral", "opposite_each_other": ["H₂O and H₂O", "H₂O and ring N (like atom 4) of C₆H₉N₃O₂", "OH and carboxyl O of C₆H₉N₃O₂"], "bonds_to_the_centre": [{"donor": "carboxyl O of C₆H₉N₃O₂", "B3LYP-D4_lengths_Å": [2.041], "ωB97M-V_bond_orders": [0.24]}, {"donor": "ring N (like atom 4) of C₆H₉N₃O₂", "B3LYP-D4_lengths_Å": [2.104], "ωB97M-V_bond_orders": [0.28]}, {"donor": "OH", "B3LYP-D4_lengths_Å": [1.844], "ωB97M-V_bond_orders": [0.65]}, {"donor": "H₂O", "B3LYP-D4_lengths_Å": [2.122, 2.15, 2.151], "ωB97M-V_bond_orders": [0.2, 0.2, 0.18]}], "ωB97M-V_charges_e": {"Fe": 1.88, "C₆H₉N₃O₂": 0.4, "H₂O, on average": 0.1, "OH": -0.58}, "ωB97M-V_spin_on_the_centre": 4.3, "the_ligands'_movable_protons_are_on": {"amine N": 1, "ring N (like atom 5)": 1}, "most_positive_proton": {"on": "O", "ωB97M-V_charge_e": 0.444, "B3LYP-D4_bond_length_Å": 0.972}, "ωB97M-V_levels_eV": {"highest filled": -9.387, "lowest empty": -1.284}, "ωB97M-V_dipole_D": 9.31, "ωB97M-V_SMD_solvation_energy_kJ_per_mol": -808.0, "B3LYP-D4_zero_point_energy_kJ_per_mol": 660.9, "symmetry_number": 1, "searched": {"relaxations by the learned potential": 792, "constitutions ranked by DFT": 96, "forms that DFT began to relax": 23}, "other_forms": [{"form": "[Fe(C₆H₁₀N₃O₂)(OH)₂(H₂O)₃]²⁺", "spin": "sextet", "shape": "octahedral", "donors": {"carboxyl O of C₆H₁₀N₃O₂": 1, "H₂O": 3, "OH": 2}, "the_ligands'_movable_protons_are_on": {"amine N": 1, "ring N (like atom 5)": 1, "ring N (like atom 4)": 1}, "free_energy_above_it_with_no_outer_waters_kJ_per_mol": {"ωB97M-V": 6.2, "PBE0-D3(BJ)": 0.3, "r²SCAN-D4": -4.3, "LC-ωPBE-D3(BJ)": 6.2}}, {"form": "[Fe(C₆H₈N₃O₂)(H₂O)₃]²⁺", "spin": "sextet", "shape": "octahedral", "donors": {"amine N of C₆H₈N₃O₂": 1, "ring N (like atom 4) of C₆H₈N₃O₂": 1, "carboxyl O of C₆H₈N₃O₂": 1, "H₂O": 3}, "the_ligands'_movable_protons_are_on": {"ring N (like atom 5)": 1}, "free_energy_above_it_with_no_outer_waters_kJ_per_mol": {"ωB97M-V": 2.4, "PBE0-D3(BJ)": -2.7, "r²SCAN-D4": 9.7, "LC-ωPBE-D3(BJ)": -5.5}}], "B3LYP-D4_harmonic_wavenumbers_cm⁻¹": "39 50 64 87 90 94 100 114 118 137 150 158 174 179 185 195 202 223 252 264 271 296 306 308 333 354 400 415 428 496 522 535 573 584 602 612 622 624 663 690 722 782 806 842 878 882 896 943 962 1027 1053 1086 1102 1123 1167 1206 1253 1288 1302 1348 1358 1377 1426 1443 1489 1492 1534 1568 1571 1572 1574 1583 1628 1651 3088 3118 3146 3287 3289 3398 3478 3482 3491 3589 3735 3738 3782 3790 3814 3817", "B3LYP-D4_atoms_Å": "Fe 0.000 0.000 0.000; N 4.534 0.798 1.915; C 3.653 1.052 0.738; C 3.624 -0.160 -0.209; C 2.885 -1.343 0.335; C 3.405 -2.521 0.812; N 2.332 -3.281 1.220; C 1.206 -2.585 1.001; N 1.498 -1.401 0.467; C 2.248 1.416 1.219; O 1.377 1.480 0.280; O 2.010 1.562 2.425; H 4.519 1.592 2.570; H 4.238 -0.036 2.444; H 4.075 1.917 0.206; H 4.658 -0.456 -0.434; H 3.171 0.175 -1.152; H 4.431 -2.872 0.883; H 0.209 -2.952 1.230; O -1.315 1.659 -0.387; O -0.416 0.232 2.096; O 0.599 -0.019 -2.036; O -1.382 -1.191 -0.271; H 1.122 0.746 -2.328; H -1.279 0.637 2.285; H -1.953 1.535 -1.110; H -2.282 -1.003 0.036; H -0.869 2.505 -0.561; H -0.116 -0.128 -2.686; H 0.262 0.827 2.492; H 2.377 -4.218 1.617; H 5.509 0.652 1.620", "forms_compared_with_outer_waters": {"about": "Each is from its own search, and as DFT left it. Their free energies are by ωB97M-V and the learned potential's vibrations, and are unsure by about 10 kJ/mol. ", "forms": [{"form": "[Fe(C₆H₉N₃O₂)(OH)(H₂O)₃]²⁺", "spin": "sextet", "shape": "octahedral", "donors": {"ring N (like atom 4) of C₆H₉N₃O₂": 1, "carboxyl O of C₆H₉N₃O₂": 1, "H₂O": 3, "OH": 1}, "the_ligands'_movable_protons_are_on": {"amine N": 1, "ring N (like atom 5)": 1}, "free_energy_kJ_per_mol": 0}, {"form": "[Fe(C₆H₁₀N₃O₂)(OH)₂(H₂O)₃]²⁺", "spin": "sextet", "shape": "octahedral", "donors": {"carboxyl O of C₆H₁₀N₃O₂": 1, "H₂O": 3, "OH": 2}, "the_ligands'_movable_protons_are_on": {"amine N": 1, "ring N (like atom 5)": 1, "ring N (like atom 4)": 1}, "free_energy_kJ_per_mol": 4}]}, "its_clusters_with_outer_waters": [{"hydrogen_bonds_given_to_the_outer_waters": 7, "hydrogen_bonds_taken_from_them": 4, "ωB97M-V_charge_on_them_e": 0.35, "B3LYP-D4_bonds_to_the_centre_Å": {"carboxyl O of C₆H₉N₃O₂": [2.078], "ring N (like atom 4) of C₆H₉N₃O₂": [2.127], "OH": [1.862], "H₂O": [2.078, 2.099, 2.145]}, "ωB97M-V_chemical_potential_less_that_with_no_outer_waters_kJ_per_mol": -36.7}], "the_first_cluster's_B3LYP-D4_atoms_Å": "Fe 0.000 0.000 0.000; N 4.437 0.340 2.184; C 3.753 0.660 0.901; C 3.626 -0.568 -0.011; C 2.727 -1.650 0.498; C 3.089 -2.891 0.959; N 1.922 -3.520 1.329; C 0.896 -2.685 1.098; N 1.343 -1.538 0.594; C 2.415 1.340 1.189; O 1.584 1.328 0.216; O 2.198 1.868 2.290; H 4.585 1.194 2.736; H 3.889 -0.332 2.799; H 4.374 1.407 0.383; H 4.630 -0.991 -0.163; H 3.279 -0.209 -0.988; H 4.063 -3.363 1.052; H -0.143 -2.931 1.293; O -1.153 1.645 -0.531; O -0.396 0.506 2.047; O 0.597 -0.216 -2.000; O -1.442 -1.176 -0.058; H 1.061 0.583 -2.346; H -1.363 0.749 2.192; H -1.848 1.476 -1.223; H -2.353 -0.819 0.037; H -0.695 2.503 -0.761; H -0.143 -0.426 -2.632; H 0.144 1.262 2.343; H 1.841 -4.461 1.711; H 5.361 -0.073 2.007; O -4.037 2.952 -3.973; H -3.609 3.810 -3.823; H -4.983 3.127 -3.846; O -1.504 -0.924 -3.526; H -1.639 -1.806 -3.087; H -1.399 -1.098 -4.473; O 0.090 3.946 -1.065; H 0.434 4.106 -0.154; H 0.843 3.593 -1.577; O -1.630 -3.080 -1.918; H -1.563 -2.437 -1.157; H -2.478 -3.532 -1.796; O 1.957 2.158 -2.349; H 2.138 1.921 -1.413; H 2.822 2.221 -2.781; O -0.353 -0.189 6.419; H -1.312 -0.051 6.472; H 0.025 0.693 6.568; O 0.835 4.281 1.598; H 1.212 3.436 1.925; H 0.020 4.404 2.108; O -3.048 1.003 -2.304; H -2.595 0.329 -2.863; H -3.411 1.693 -2.909; O 3.155 -1.322 3.957; H 3.404 -2.240 3.774; H 2.159 -1.321 3.959; O -3.980 0.001 0.032; H -3.819 0.387 -0.865; H -4.790 -0.525 -0.032; O 0.458 -1.320 4.011; H 0.155 -0.902 4.848; H 0.126 -0.734 3.298; O -2.958 1.016 2.370; H -3.391 0.721 1.533; H -3.159 1.962 2.442"}], "run_times": ["a search by a learned potential (OrbMol-v2, with a cheap continuum), with single points by B3LYP-D4 in C-PCM water in PySCF, 2 runs (3 to 22 atoms): 18 to 140 s each on 8 vCPUs (AMD EPYC, Intel Xeon).", "relaxation of the likeliest forms by B3LYP-D4 in C-PCM water, in PySCF, 3 runs (19 to 22 atoms): 378 to 597 s each on 8 vCPUs (AMD EPYC).", "a search by a learned potential (OrbMol-v2, with a cheap continuum), with single points and forces by B3LYP-D4 in C-PCM water in PySCF (22 atoms): 166 s on 8 vCPUs (AMD EPYC).", "relaxation of the likeliest forms by B3LYP-D4 in C-PCM water, in PySCF (3 atoms): 17 s on 4 vCPUs (AMD EPYC).", "vibrations by B3LYP-D4 in C-PCM water, in PySCF (3 atoms): 5 s on 4 vCPUs (AMD EPYC).", "def2-TZVPD single points in PySCF, in four functionals in SMD water, and in ωB97M-V also in C-PCM and a vacuum, 8 runs (3 to 22 atoms): 11 to 854 s each on 4 vCPUs (AMD EPYC, Intel Xeon).", "vibrations by B3LYP-D4 in C-PCM water, in PySCF, 3 runs (19 atoms): 224 to 302 s each on 16 vCPUs (AMD EPYC).", "a search of outer waters by a learned potential (OrbMol-v2, with a cheap continuum), 11 runs (55 to 71 atoms): 899 to 1,256 s each on 32 vCPUs (AMD EPYC, Intel Xeon).", "relaxation with outer waters by B3LYP-D4 in C-PCM water, in PySCF, 9 runs (55 atoms): 852 to 1,444 s each on 16 vCPUs (AMD EPYC, Intel Xeon).", "vibrations with outer waters by B3LYP-D4 in C-PCM water, in PySCF, 22 runs (55 to 68 atoms): 1,480 to 5,955 s each on 32 vCPUs (AMD EPYC, Intel Xeon).", "def2-TZVPD single points in PySCF, in three functionals in SMD water, 3 runs (55 atoms): 1,292 to 1,897 s each on 16 vCPUs (AMD EPYC).", "a search by a learned potential (OrbMol-v2, with a cheap continuum), with single points by B3LYP-D4 in C-PCM water in PySCF (19 atoms): 250 s on 16 vCPUs (AMD EPYC).", "a search by a learned potential (OrbMol-v2, with a cheap continuum), with single points and forces by B3LYP-D4 in C-PCM water in PySCF, 3 runs (19 to 35 atoms): 260 to 3,177 s each on 16 vCPUs (AMD EPYC, Intel Xeon).", "def2-TZVPD single points in PySCF, in three functionals in SMD water, 6 runs (55 atoms): 621 to 778 s each on 32 vCPUs (AMD EPYC, Intel Xeon).", "relaxation of the likeliest forms by B3LYP-D4 in C-PCM water, in PySCF, 3 runs (32 to 35 atoms): 676 to 2,100 s each on 16 vCPUs (AMD EPYC, Intel Xeon).", "a search by a learned potential (OrbMol-v2, with a cheap continuum and a closed-shell stand-in for the centre), with single points and forces by B3LYP-D4 in C-PCM water in PySCF (35 atoms): 1,671 s on 16 vCPUs (AMD EPYC).", "def2-TZVPD single points in PySCF, in four functionals in SMD water, and in ωB97M-V also in C-PCM and a vacuum, 8 runs (29 to 35 atoms): 1,333 to 2,307 s each on 8 vCPUs (AMD EPYC).", "vibrations by B3LYP-D4 in C-PCM water, in PySCF, 4 runs (29 to 35 atoms): 771 to 1,533 s each on 32 vCPUs (AMD EPYC).", "relaxation with outer waters by B3LYP-D4 in C-PCM water, in PySCF, 2 runs (68 to 71 atoms): 1,255 to 2,104 s each on 32 vCPUs (AMD EPYC).", "def2-TZVPD single points in PySCF, in three functionals in SMD water, 2 runs (68 to 71 atoms): 1,907 to 2,224 s each on 60 vCPUs (Intel Xeon)."]}